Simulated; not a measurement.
{"formula": "YRuGe", "space_group": "Pnma", "property": "orbital make-up of the electronic states", "method": {"name": "r²SCAN, with Löwdin's projections of the states", "program": "our DFT code", "known_error": "In our tests on 61 crystals, our DFT code and VASP agreed within 0.05 eV on a centre and 1 point on a share nine times in ten, but another choice of orbitals often changes a share by 10 to 60% of itself, and typically moves a centre by 0.1 eV, or by 0.3 for an early metal's d and 0.7 for a metal's p."}, "notes": ["Our DFT code projects the states on free atoms' orbitals, made orthogonal by Löwdin's method, and our own script averages over energy, so counts and shares are approximate.", "A shell's centre is the mean energy of the middle 80% of its filled states, over all its element's atoms, and its marks are the means around their 10% and 90% points. Its count includes its share of the bonds, so a formally empty shell has one too.", "Energies are from the Fermi level, and states are counted down to −12 eV, or −17 for Y 4d, Ge 4s and Ge 4p. A shell may have gaps between its marks, so its centre is a mean and needn't be a level. Weight in a distant band can pull a mark far out, and the centre too.", "Densities of states are of both spins, and are converged to about 5%, except beside narrow peaks and in dips. Those at the Fermi level are averaged over about 0.1 eV, so beside a steep edge they take in its tail.", "The rest of the states lies in shells that aren't named, such as most elements' outer s, or in no orbital, as between the atoms. Most metals' empty p shells aren't projected on, so their neighbours' counts and shares take in part of that weight.", "The d shell of Y is wide enough to take in part of the neighbours' states, so its weight in the filled states and at the Fermi level can be too high."], "caution": "The crystal's structure or ground state is in some doubt; see the notes after the results.", "values": {"filled_shells": {"Y 4d": {"electrons_per_atom": 2.1, "centre_eV": -2.22, "lower_mark_eV": -6.8, "upper_mark_eV": -0.3}, "Ru 4d": {"electrons_per_atom": 7.5, "centre_eV": -1.99, "lower_mark_eV": -3.9, "upper_mark_eV": -0.6}, "Ge 4s": {"electrons_per_atom": 1.3, "centre_eV": -9.03, "lower_mark_eV": -9.6, "upper_mark_eV": -6.4}, "Ge 4p": {"electrons_per_atom": 2.8, "centre_eV": -3.11, "lower_mark_eV": -4.5, "upper_mark_eV": -0.7}}, "states_at_the_fermi_level_per_eV_per_atom": 0.77, "mean_states_per_eV_per_atom_in_ranges_from_the_fermi_level": {"−1.5 to 0 eV": 1.03, "−0.3 to 0 eV": 0.94, "0 to 0.3 eV": 0.45, "0 to 1.5 eV": 0.45}, "shares_at_the_fermi_level_percent": {"Ru 4d": 40, "Y 4d": 31, "Ge 4p": 22, "Ge 4s": 1, "the rest": 6}, "states_at_the_fermi_level_per_eV_per_atom_of_its_element": {"Y 4d": 0.72, "Ru 4d": 0.93, "Ge 4s": 0.024, "Ge 4p": 0.5}}, "structure": {"cell": {"a": 7.042, "b": 4.408, "c": 7.205}, "sites": [["Y", "4c", 0.0143, 0.25, 0.1917], ["Ru", "4c", 0.3462, 0.25, 0.9357], ["Ge", "4c", 0.2009, 0.25, 0.606]], "relaxed_in": "r²SCAN", "starting_structure": "a calculated one from the Open Quantum Materials Database"}, "ground_state": {"method": "r²SCAN", "program": "our DFT code", "energy_above_hull_meV_per_atom": 47, "magnetic_order": "none"}, "notes_on_the_results": {"notes": ["Within 1.5 eV of the Fermi level the density of states, per eV and atom and averaged over about 0.1 eV, is highest (1.45) at −1.30 eV. It stays above half of that from −2.28 to −0.53 eV, which reaches beyond those 1.5 eV. Within 1.5 eV of the Fermi level it is lowest (0.34) at +0.25 eV.", "The remaining notes are on the crystal's structure and ground state.", "The crystal lies 47 meV per atom above another structure of this formula, one from OQMD in space group I4/mmm."]}, "run_times": {"this_property": ["Our DFT code, r²SCAN single point with density of states (12 atoms, 200 k-points, 1,350-point k-mesh for the density of states): 31 s on 16 vCPUs (AMD EPYC)."]}}